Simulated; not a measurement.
{"formula": "Ti6ZnTe2", "space_group": "P-62m", "property": "orbital make-up of the electronic states", "method": {"name": "r²SCAN, with Löwdin's projections of the states", "program": "our DFT code", "known_error": "In our tests on 61 crystals, our DFT code and VASP agreed within 0.05 eV on a centre and 1 point on a share nine times in ten, but another choice of orbitals often changes a share by 10 to 60% of itself, and typically moves a centre by 0.1 eV, or by 0.3 for an early metal's d and 0.7 for a metal's p."}, "notes": ["Our DFT code projects the states on free atoms' orbitals, made orthogonal by Löwdin's method, and our own script averages over energy, so counts and shares are approximate.", "A shell's centre is the mean energy of the middle 80% of its filled states, over all its element's atoms, and its marks are the means around their 10% and 90% points. Its count includes its share of the bonds, so a formally empty shell has one too.", "In our tests against measurement (in arXiv:1505.05245 and arXiv:2007.11150), r²SCAN put the d states of Zn and Cd 1.6 to 3.2 eV too high.", "Energies are from the Fermi level, and states are counted down to −17 eV. A shell may have gaps between its marks, so its centre is a mean and needn't be a level. Weight in a distant band can pull a mark far out, and the centre too.", "Densities of states are of both spins, and are converged to about 5%, except beside narrow peaks and in dips. Those at the Fermi level are averaged over about 0.1 eV, so beside a steep edge they take in its tail.", "The rest of the states lies in shells that aren't named, such as most elements' outer s, or in no orbital, as between the atoms. Most metals' empty p shells aren't projected on, so their neighbours' counts and shares take in part of that weight.", "These states are calculated without spin–orbit coupling, which would split Te 5p."], "values": {"filled_shells": {"Ti 3d": {"electrons_per_atom": 3.1, "centre_eV": -1.56, "lower_mark_eV": -5.0, "upper_mark_eV": -0.5}, "Zn 3d": {"electrons_per_atom": 9.9, "centre_eV": -7.51, "lower_mark_eV": -7.6, "upper_mark_eV": -7.4}, "Te 5s": {"electrons_per_atom": 1.6, "centre_eV": -13.45, "lower_mark_eV": -14.0, "upper_mark_eV": -11.4}, "Te 5p": {"electrons_per_atom": 4.4, "centre_eV": -5.35, "lower_mark_eV": -6.7, "upper_mark_eV": -3.4}}, "states_at_the_fermi_level_per_eV_per_atom": 0.46, "mean_states_per_eV_per_atom_in_ranges_from_the_fermi_level": {"−1.5 to 0 eV": 1.03, "−0.3 to 0 eV": 0.37, "0 to 0.3 eV": 1.15, "0 to 1.5 eV": 1.22}, "shares_at_the_fermi_level_percent": {"Ti 3d": 90, "Te 5p": 2, "the rest": 7}, "states_at_the_fermi_level_per_eV_per_atom_of_its_element": {"Ti 3d": 0.63, "Zn 3d": 0.017, "Te 5s": 0.002, "Te 5p": 0.04}}, "structure": {"cell": {"a": 7.074, "c": 3.722}, "sites": [["Ti", "3f", 0.3992, 0, 0], ["Ti", "3g", 0.7621, 0, 0.5], ["Zn", "1a", 0, 0, 0], ["Te", "2d", "1/3", "2/3", 0.5]], "relaxed_in": "r²SCAN", "starting_structure": "a calculated one from the Open Quantum Materials Database"}, "ground_state": {"method": "r²SCAN", "program": "our DFT code", "energy_above_hull_meV_per_atom": 33, "magnetic_order": "none"}, "notes_on_the_results": {"notes": ["Within 1.5 eV of the Fermi level the density of states, per eV and atom and averaged over about 0.1 eV, is highest (2.23) at the upper end of that range. Within 1.5 eV of the Fermi level it is lowest (0.35) at −0.10 eV."]}, "run_times": {"this_property": ["Our DFT code, r²SCAN single point with density of states (9 atoms, 360 k-points, 2,178-point k-mesh for the density of states): 25 s on 16 vCPUs (AMD EPYC)."]}}